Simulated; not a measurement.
{"formula": "PuScSn6", "space_group": "P4/mmm", "property": "electric field gradients and quadrupole couplings", "method": {"name": "r²SCAN", "program": "dft", "known_error": "In our tests on 74 crystals, none a known magnet or with a U, 83 quadrupole couplings lay typically 10% from the measured ones, but small ones can be far off, and in four salts with nearly degenerate d orbitals Fe's Mössbauer splittings were mostly 1.6 to 3 times too large."}, "notes": ["The gradients are for atoms at rest. Vzz is the tensor's principal value of largest size. A coupling is the size of eQVzz/h, for the isotope's tabulated quadrupole moment Q (Stone, IAEA, INDC(NDS)-0833, 2021). A site's number counts its element's sites in the structure's order.", "Spin–orbit coupling is left out, which can move the gradients at and beside Pu and Sn. In our tests it moved some heavy elements' by next to nothing, and Bi's in Bi₂Se₃ by over half.", "The gradients are those of the magnetic state, whose order, uneven filling of the orbitals or slight distortion can give a site a gradient or an asymmetry that the structure's symmetry forbids. Where it makes a site's atoms differ, the largest is given. An NQR line leaves out the hyperfine field of that order, which would split it.", "The remaining notes are on the crystal's structure and ground state.", "r²SCAN puts grey tin, the reference for Sn, about 0.1 eV per atom too far below white tin, the metal (against the real difference in Mehl et al., arXiv:2010.07168). So a metal's formation energy can be about 0.1 eV too high for each Sn atom, as our fit to measured intermetallics also finds, with a wide scatter. That changes its energy above the hull only where elemental Sn is a competing phase.", "A partly filled 5f shell has several states in r²SCAN, and a calculation can end in one that is up to 0.1 eV per atom above the lowest, with another gap and another ranking of the magnetic orders. In our tests, r²SCAN's volumes for metals with moments on plutonium ran from 6% too small to 10% too large.", "The ground state's moments on plutonium are the spins alone, without the orbital moments that spin–orbit coupling brings. The real moments on plutonium, and their order, may be quite different, and in many such metals they vanish.", "DFT can miss strong correlation in the 5f bands of plutonium, so the real states at the Fermi level may be quite different.", "r²SCAN can give a metal moments that are too large, or that the real one lacks, and can choose the wrong order."], "caution": "Some of these results are doubtful; see the notes after them.", "values": {"sites": {"Pu": {"Vzz_1e21_V_per_m2": null}, "Sc": {"Vzz_1e21_V_per_m2": -0.47, "asymmetry": 0.03, "Vzz_axis": "along c", "isotope": "45Sc", "quadrupole_coupling_size_MHz": 2.5, "highest_NQR_line_MHz": 0.536}, "Sn1": {"Vzz_1e21_V_per_m2": 19.2, "asymmetry": 0.04}, "Sn2": {"Vzz_1e21_V_per_m2": 7.17, "asymmetry": 0.09}, "Sn3": {"Vzz_1e21_V_per_m2": 16.8, "asymmetry": 0.06}}}, "structure": {"cell": {"a": 4.698, "c": 9.046}, "sites": [["Pu", "1a", 0, 0, 0], ["Sc", "1b", 0, 0, 0.5], ["Sn", "1c", 0.5, 0.5, 0], ["Sn", "1d", 0.5, 0.5, 0.5], ["Sn", "4i", 0, 0.5, 0.2578]], "relaxed_in": "r²SCAN", "starting_structure": "a calculated one from the Alexandria database"}, "ground_state": {"method": "r²SCAN", "program": "dft", "energy_above_hull_meV_per_atom": 74, "magnetic_order": "antiferromagnetic"}, "notes_on_the_results": {"notes": ["In 10²¹ V/m², Vzz comes out as −3.65 (asymmetry 0.47) at Pu. That isn't given as a value, since the f shell may be partly filled, and this calculation can't be relied on for which of its orbitals are filled.", "At Sc, a coarser mesh of k-points changes the gradient by 18%.", "At Sn1, Sn2 and Sn3, a coarser mesh of k-points may change the gradient by up to a quarter, or by 0.04 × 10²¹ V/m² where it is small."]}, "run_times": {"this_property": ["r²SCAN single point with electric field gradients, 2 runs (16 atoms, spin-polarised): 1.8 min (224 k-points) and 2.8 min (500 k-points) on 16 vCPUs (AMD EPYC)."]}}